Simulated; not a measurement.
{"formula": "TbNi5Ge3", "space_group": "Pnma", "property": "electric field gradients and quadrupole couplings", "method": {"name": "r²SCAN", "program": "our DFT code", "known_error": "In our tests on 74 crystals, 83 quadrupole couplings of various elements lay typically 10% from the measured ones, and within 25% four times in five, though small ones can be far off."}, "notes": ["The gradients are for atoms at rest. Vzz is the tensor's principal value of largest size. A coupling is the size of eQVzz/h, for the isotope's tabulated quadrupole moment Q (Stone, IAEA, INDC(NDS)-0833, 2021). A site's number counts its element's sites in the structure's order.", "In our tests on five metals of lanthanides with 4f in the core, each relaxed in both codes, our DFT code's and VASP's gradients at atoms other than the lanthanide and Pt differed by up to a quarter, and small ones and their asymmetries by more.", "Any hyperfine field from the 4f moments of Tb is left out.", "The remaining notes are on the crystal's structure and ground state.", "Tb is calculated as trivalent, with its 4f electrons held in the core, so their moment and levels are left out. Its PAW file is pslibrary's, regenerated with an added f projector that was set by agreement with VASP."], "caution": "Some of these results are doubtful; see the notes after them.", "structure": {"cell": {"a": 18.95, "b": 3.838, "c": 6.776}, "sites": [["Tb", "4c", 0.1451, 0.25, 0.1212], ["Ni", "4c", 0.0135, 0.25, 0.3839], ["Ni", "4c", 0.1122, 0.25, 0.6434], ["Ni", "4c", 0.2921, 0.25, 0.9262], ["Ni", "4c", 0.3003, 0.25, 0.3107], ["Ni", "4c", 0.4955, 0.25, 0.6348], ["Ge", "4c", 0.2361, 0.25, 0.6173], ["Ge", "4c", 0.4135, 0.25, 0.9103], ["Ge", "4c", 0.4252, 0.25, 0.3507]], "relaxed_in": "r²SCAN", "starting_structure": "a calculated one from the Open Quantum Materials Database"}, "values": {"sites": {"Tb": {"Vzz_1e21_V_per_m2": null}, "Ni1": {"Vzz_1e21_V_per_m2": 1.62, "asymmetry": 0.28, "isotope": "61Ni", "quadrupole_coupling_size_MHz": 6.33, "highest_NQR_line_MHz": 3.2}, "Ni2": {"Vzz_1e21_V_per_m2": -1.51, "asymmetry": 0.18, "isotope": "61Ni", "quadrupole_coupling_size_MHz": 5.91, "highest_NQR_line_MHz": 2.97}, "Ni3": {"Vzz_1e21_V_per_m2": -1.67, "asymmetry": 0.84, "isotope": "61Ni", "quadrupole_coupling_size_MHz": 6.55, "highest_NQR_line_MHz": 3.64}, "Ni4": {"Vzz_1e21_V_per_m2": -1.28, "asymmetry": 0.37, "isotope": "61Ni", "quadrupole_coupling_size_MHz": 5.0, "highest_NQR_line_MHz": 2.56}, "Ni5": {"Vzz_1e21_V_per_m2": -1.58, "asymmetry": 0.54, "isotope": "61Ni", "quadrupole_coupling_size_MHz": 6.17, "highest_NQR_line_MHz": 3.24}, "Ge1": {"Vzz_1e21_V_per_m2": 1.6, "asymmetry": 0.97, "Vzz_axis": "at 40° to its shortest bond (to Ni)", "isotope": "73Ge", "quadrupole_coupling_size_MHz": 7.6, "highest_NQR_line_MHz": 1.16}, "Ge2": {"Vzz_1e21_V_per_m2": 7.97, "asymmetry": 0.78, "Vzz_axis": "at 80° to its shortest bond (to Ni)", "isotope": "73Ge", "quadrupole_coupling_size_MHz": 37.8, "highest_NQR_line_MHz": 5.97}, "Ge3": {"Vzz_1e21_V_per_m2": -5.25, "asymmetry": 0.59, "Vzz_axis": "at 38° to its shortest bond (to Ni)", "isotope": "73Ge", "quadrupole_coupling_size_MHz": 24.9, "highest_NQR_line_MHz": 4.03}}}, "ground_state": {"method": "r²SCAN", "program": "our DFT code", "energy_above_hull_meV_per_atom": 0, "magnetic_order_without_4f_moments": "none"}, "notes_on_the_results": {"notes": ["In 10²¹ V/m², Vzz comes out as +4.56 (asymmetry 0.43) at Tb. That isn't given as a value, since the 4f electrons are frozen as a round shell, which leaves out their own gradient.", "By Löwdin's projections, Ge1's p orbital along the axis of Vzz holds 1.07 electrons, and the two across it 1.12 each on average; Ge2's p orbital along the axis of Vzz holds 0.97 electrons, and the two across it 1.11 each on average; Ge3's p orbital along the axis of Vzz holds 1.13 electrons, and the two across it 1.04 each on average. These counts move charge from anions to cations, so they compare only between sites with like neighbours, and to about 0.03 electron. In our tests an imbalance of under 0.2 electron followed the gradient poorly.", "The gradient at Ni1, Ni2, Ni3, Ni4 and Ni5 is less sure than the known error says. In our repeats of gradients over 0.3 × 10²¹ V/m² that passed our other checks, our DFT code's and VASP's sizes differed by over a quarter at 17 of 48 sites of Ni and 12 of 44 of Ir, against 4% of all others.", "At Ni1, Ni2, Ni3, Ni4 and Ni5, a coarser mesh of k-points may change the gradient by up to a quarter, or by 0.04 × 10²¹ V/m² where it is small.", "Where the asymmetry is near 1, Vzz's sign and axis say little."]}, "run_times": {"this_property": ["Our DFT code, r²SCAN single point with electric field gradients, 2 runs (36 atoms): 61 s (200 k-points) and 75 s (108 k-points) on 16 vCPUs.", "Our DFT code, r²SCAN single point (36 atoms, 180 k-points): 3.3 min on 16 vCPUs (Intel Xeon).", "Together these used 89 vCPU-minutes."]}}